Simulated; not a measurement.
{"formula": "Fe2P2O7", "space_group": "P2_1/c", "property": "effective masses", "method": {"name": "r²SCAN+U without spin–orbit coupling or phonons, as the bare bands' conductivity masses, averaged over each edge's carriers at 300 K", "program": "The DFT code and BoltzTraP2 26.3.1"}, "notes": ["A carrier's mass is the harmonic mean over directions.", "The distance to the next band is the least at one k-point, among the states within 0.1 eV of the edge.", "The moments are held in their order, which a real crystal may have lost at 300 K. Another order, even of nearly the same energy, can halve or double a heavy mass.", "Values are capped at 50 mₑ. A heavier mass is only rough, and the interpolation's noise can make it far too light.", "These masses can depend strongly on the U, and with the same U two codes differed by a quarter in one of our tests. Real carriers in such a crystal may hop as small polarons, which are left out.", "Coordinates of k are in the reciprocal axes of the conventional cell.", "The remaining notes are on the crystal's structure and ground state.", "In our tests on oxides, the gap in r²SCAN with a U missed measured ones by 0.5 eV on average, and was about as often too wide as too narrow.", "r²SCAN+U can choose the wrong magnetic order, or give one to a crystal that really has none."], "caution": "Some of these results are doubtful; see the notes after them.", "values": {"electron_mass_mₑ": 20, "electron_masses_by_direction_mₑ": {"at 25° from the normal to the bc plane": 10, "at 25° from c": 20, "along b": "over 50"}, "electron_density_of_states_mass_mₑ": 15, "effective_density_of_conduction_states_at_300_K_per_cm3": 1.4e+21, "conduction_bottom_at": "Γ", "distance_to_the_next_conduction_band_of_its_spin_eV": 0.0, "hole_mass_mₑ": 42, "hole_masses_by_direction_mₑ": {"at 3° from c": 25, "at 3° from the normal to the bc plane": 32, "along b": "over 50"}, "hole_density_of_states_mass_mₑ": 29, "effective_density_of_valence_states_at_300_K_per_cm3": 3.9e+21, "valence_top_at": "near k = (0.3, 0.5, −0.42)", "distance_to_the_next_valence_band_of_its_spin_eV": 0.0}, "structure": {"cell": {"a": 4.509, "b": 9.991, "c": 5.459, "beta": 97.06}, "sites": [["Fe", "4e", 0.3853, 0.1568, 0.5992], ["P", "4e", 0.1444, 0.6104, 0.3452], ["O", "2a", 0, 0, 0], ["O", "4e", 0.1114, 0.2004, 0.2603], ["O", "4e", 0.288, 0.5381, 0.1432], ["O", "4e", 0.3793, 0.6812, 0.524]], "relaxed_in": "r²SCAN+U (U = 2.5 eV on Fe)", "starting_structure": "a measured one from the Crystallography Open Database"}, "ground_state": {"method": "r²SCAN+U", "program": "dft", "energy_above_hull_meV_per_atom": 0, "magnetic_order": "antiferromagnetic"}, "notes_on_the_results": {"notes": ["Electrons, whose edge lies at Γ: 10.2 mₑ at 25° from the normal to the bc plane, 19.8 at 25° from c and 360 along b, with a harmonic mean of 19.8. Their density-of-states mass, with all bands and valleys, is 14.6 mₑ. At the edge's own wavevector, the next band of its spin lies 0.04 eV higher. Among the states within 0.1 eV of the edge, that vertical distance falls to zero.", "Holes, whose edge lies at a point near k = (0.3, 0.5, −0.42): 25.0 mₑ at 3° from c, 31.7 at 3° from the normal to the bc plane and 10000 along b, with a harmonic mean of 41.8. Their density-of-states mass, with all bands and valleys, is 28.8 mₑ. At the edge's own wavevector, the next band of its spin lies 0.09 eV lower. Among the states within 0.1 eV of the edge, that vertical distance falls to zero.", "HSE06 puts the valence top at zone-boundary point k = (0.5, 0.5, 0), so the holes' masses may differ from these.", "The remaining notes are on the crystal's structure and ground state.", "Its volume ends 7% larger than in the measured structure from which it began, which is beyond the usual error."], "on_the_method": {"known_error": "We have no test on magnets or on bands as narrow as its electrons' and holes', whose masses depend strongly on the functional and the U, and whose real carriers often hop as small polarons."}}, "run_times": {"this_property": ["r²SCAN+U single point with band energies, 6 runs (22 atoms, 168 k-points, spin-polarised): from 29 s (bands at 1 k-point) to 1.8 min (bands at 320 k-points) on 16 vCPUs, summing to 6.4 min.", "BoltzTraP2, band interpolation and Boltzmann transport (22 atoms, 12 bands, 248 irreducible k-points): 13 s on 4 vCPUs (Intel Xeon).", "Together these used 1.7 vCPU-hours."]}}